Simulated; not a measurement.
{"formula": "BiMnSn2Te5", "space_group": "P2_1", "property": "refractive index and optical absorption", "method": {"name": "r²SCAN+rVV10 by independent particles, moved to HSE06's gap, without excitons, local fields, phonons or spin–orbit coupling", "program": "dft", "known_error": "In our test on PbTe, whose gap spin–orbit coupling nearly closes, this method falsely made it a solar cell of 28% efficiency."}, "notes": ["In a magnet one shift for all transitions is crude, and those within an ion's own shell, which colour many such crystals, are missing. With Bi, spin–orbit coupling could lower the edge by anything from almost nothing to about 1.2 eV, and no value from this spectrum is corrected for that. If p, d or f levels of Bi and Te form a band edge, spin–orbit coupling mixes them, which can brighten a weak or forbidden transition, though not one that parity forbids.", "Spin–orbit coupling, which is left out, may change the gap and this spectrum.", "HSE06 can hold up moments and open a false gap in a compound that is really a metal, as many with one d electron or a mixed valence are.", "The onsets share the error of HSE06's gap. In our tests on 44 magnetic insulators of 3d metals, HSE06 missed the measured gap, mostly an edge of absorption, by 0.7 eV on average, and was usually too wide.", "The remaining notes are on the crystal's structure and ground state.", "Without spin–orbit coupling, the gap in r²SCAN+rVV10 of a compound of Pb, Bi or Po can be far wider than the real one, as it is in PbTe and Bi₂Te₃.", "r²SCAN+rVV10 can choose the wrong magnetic order, or give one to a crystal that really has none."], "caution": "Some of these results are doubtful; see the notes after them.", "values": {"refractive_index_at_long_wavelengths": 5.15, "electronic_permittivity": 26.5, "refractive_index_at_589_nm": 4.37, "refractive_index_at_589_nm_by_polarisation": {"along b": 4.14, "nearly perpendicular to the bc plane": 4.24, "at 4° from c": 4.86}, "birefringence_at_long_wavelengths": 0.83, "birefringence_at_589_nm": 0.716, "abbe_number": null, "onset_of_direct_absorption_at_1_per_μm_eV": 0.46, "onset_above_band_gap_eV": 0.35, "onset_of_direct_absorption_at_10_per_μm_eV": 0.77, "direct_absorption_at_589_nm_per_μm": 67, "efficiency_of_an_ideal_solar_cell_0.5_μm_thick_by_direct_absorption_percent": 0.2}, "structure": {"cell": {"a": 4.328, "b": 13.731, "c": 9.829, "beta": 102.27}, "sites": [["Bi", "2a", 0.2009, 0, 0.4326], ["Mn", "2a", 0.4754, 0.4456, 0.9348], ["Sn", "2a", 0.0246, 0.32, 0.2609], ["Sn", "2a", 0.1054, 0.6807, 0.2232], ["Te", "2a", 0.062, 0.0544, 0.1393], ["Te", "2a", 0.2704, 0.6561, 0.5305], ["Te", "2a", 0.3425, 0.3459, 0.6913], ["Te", "2a", 0.3708, 0.0159, 0.7975], ["Te", "2a", 0.4453, 0.2728, 0.0574]], "relaxed_in": "r²SCAN+rVV10", "starting_structure": "a calculated one from the Alexandria database"}, "ground_state": {"method": "r²SCAN+rVV10", "program": "dft", "energy_above_hull_meV_per_atom": 88, "magnetic_order": "antiferromagnetic"}, "notes_on_the_results": {"notes": ["Spin–orbit coupling takes much of r²SCAN+rVV10's gap, so this spectrum, which lacks it, may be far from the real one.", "Every transition is moved up by 0.07 eV, which makes the least direct gap 0.42 eV, as in HSE06. The band gap in HSE06 is 0.11 eV, and without phonons nothing is absorbed between the two.", "The transition across r²SCAN+rVV10's least direct gap is weak: its Kane energy 2|p|²/m is 0.46 eV, as a mean over polarisations. The first transition at that point whose mean Kane energy is 1 eV or more lies 0.88 eV higher.", "The polarisations' onsets lie close together: their spread, from where one reaches 1 per μm to where all do, is 0.06 eV.", "Up to 7 eV, the mean ε₂, smoothed by 0.1 eV, has peaks of 13 at 0.9 eV and 29 at 1.8 eV.", "Light of 589 nm lies above the direct gap, so the index there is the real part of a complex one, which we haven't tested and which can change fast with the wavelength. The mean index doesn't rise from 656 nm to 486, where it is 4.86 and 3.63, so it has no Abbe number.", "Sunlight (AM1.5G) offers 69.0 mA/cm² above the band gap of 0.11 eV, of which a film 500 nm thick on a mirror, with no reflection at its front, absorbs 66.6 by direct transitions. With only the radiative loss of a perfect absorber with that gap, a film's efficiency would be 0.2%.", "The remaining notes are on the crystal's structure and ground state.", "The crystal's relaxation began in space group Cmc2_1 with 18 atoms in the primitive cell, and didn't keep that symmetry."]}, "run_times": {"this_property": ["HSE06 single point with band energies, 4 runs (36 atoms, 4 k-points, spin-polarised): from 7.6 min to 11 min (both of those: bands at 9 k-points) on 32 vCPUs (Intel Xeon), summing to 36 min.", "PBEsol+U single point, 2 runs (36 atoms, 4 k-points, spin-polarised): 31 to 43 s each on 4 vCPUs (Intel Xeon).", "PBEsol+U search for the lowest filling of the orbitals (36 atoms, 4 k-points, spin-polarised, light settings): 3.7 min on 4 vCPUs (Intel Xeon).", "r²SCAN+rVV10 single point with independent-particle optics (36 atoms, 96 k-points, 493 bands, k·p interpolation between the k-points, spin-polarised): 11 min on 32 vCPUs (Intel Xeon).", "r²SCAN+rVV10 single point with independent-particle optics (36 atoms, 96 k-points, 1 k-point for the optics, 67 empty bands, spin-polarised): 41 min on 16 vCPUs (Intel Xeon).", "Together these used 36 vCPU-hours."]}}